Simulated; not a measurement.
{"formula": "HgSe", "space_group": "F-43m", "property": "the band gap in LAK, TASK, mTASK or HLE17, semilocal stand-ins for a hybrid", "method": {"name": "a meta-GGA made for gaps, starting from the crystal as relaxed in r²SCAN+rVV10", "program": "VASP 6.6.1", "settings": {"functional": "HLE17"}, "run_in": "HLE17", "in_general": "Each meta-GGA is self-consistent on the ground state's structure and magnetic order, without spin–orbit coupling. In our tests against measured gaps, mean errors for s–p semiconductors and wide-gap insulators were: TASK +0.1 and −0.5 eV, mTASK +0.4 and +0.5, LAK −0.2 and −2.4, HLE17 −0.3 and −1.7, and r²SCAN −0.6 and −2.5. All were low for oxides with empty d shells, and TASK averaged −0.7 in oxides and fluorides. VASP gives the levels, and our own scripts find the band edges. Any check in GPAW calls Libxc through a wrapper of our own for LAK and HLE17, and makes some of its PAW files afresh.", "caveats": ["HLE17's authors scaled its exchange and correlation empirically, partly to match semiconductors' measured band gaps, and this crystal may have been among those used."]}, "structure": {"cell": {"a": 6.144}, "sites": [["Hg", "4a", 0, 0, 0], ["Se", "4c", 0.25, 0.25, 0.25]], "relaxed_in": "r²SCAN+rVV10", "starting_structure": "a measured one from the Crystallography Open Database"}, "values": {"band_gap_in_HLE17_in_eV": 0, "excess_of_the_least_direct_gap_over_the_band_gap_in_HLE17_in_eV": null}, "notes_on_the_results": {"notes": ["Band gap in HLE17, by VASP, on the structure that r²SCAN+rVV10 gave: none, or under 0.05 eV, as the valence and conduction bands touch or nearly do. Both edges are at Γ. The bands cross or nearly do, for instance at Γ.", "Band gap in r²SCAN+rVV10 itself, by our DFT code in the ground state: none, or under 0.05 eV, as the valence and conduction bands touch or nearly do. Both edges are at Γ. The bands cross or nearly do, for instance at Γ."]}, "run_times": {"this_calculation": ["VASP, HLE17 ground state and band-edge search (2 atoms, 7×7×7 k-mesh): 1.9 min on 16 vCPUs (AMD EPYC)."]}}